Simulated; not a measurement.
{"formula": "BaPdPu2S4", "space_group": "Cmcm", "property": "orbital make-up of the electronic states", "method": {"name": "r²SCAN, with Löwdin's projections of the states", "program": "our DFT code", "known_error": "In our tests on 61 crystals, our DFT code and VASP agreed within 0.05 eV on a centre and 1 point on a share nine times in ten, but another choice of orbitals often changes a share by 10 to 60% of itself, and typically moves a centre by 0.1 eV, or by 0.3 for an early metal's d and 0.7 for a metal's p."}, "notes": ["Our DFT code projects the states on free atoms' orbitals, made orthogonal by Löwdin's method, and our own script averages over energy, so counts and shares are approximate.", "A shell's centre is the mean energy of the middle 80% of its filled states, over all its element's atoms, and its marks are the means around their 10% and 90% points. Its count includes its share of the bonds, so a formally empty shell has one too.", "Energies are from the valence-band top, and states are counted down to −12 eV, or −17 for Ba 5p, Pu 6d and S 3p. A shell may have gaps between its marks, so its centre is a mean and needn't be a level. Weight in a distant band can pull a mark far out, and the centre too.", "In reality the 5f states of Pu are much changed by spin–orbit coupling and by correlation, which are left out, so their figures are only a rough guide.", "The shares of the highest filled and the lowest empty state are means over any states that are degenerate with them. Those within 0.3 eV can differ, since a flatter band nearby can outweigh that state.", "The rest of the states lies in shells that aren't named, such as most elements' outer s, or in no orbital, as between the atoms. Most metals' empty p shells aren't projected on, so their neighbours' counts and shares take in part of that weight.", "The empty d shell of Ba is projected on for the shares, and not for the counts.", "The d shells of Ba and Pu are wide enough to take in part of the neighbours' states, so their weight in the filled states can be too high.", "These states are calculated without spin–orbit coupling, which would split Ba 5p.", "The remaining notes are on the crystal's structure and ground state.", "A partly filled 5f shell has several states in r²SCAN, and a calculation can end in one that is up to 0.1 eV per atom above the lowest, with another gap and another ranking of the magnetic orders.", "r²SCAN puts the filled 5f levels of plutonium too high and the empty ones too low, so the real gap may be much wider than r²SCAN's. Spin–orbit coupling, which is left out, splits the 5f bands of plutonium, and may change the band gap markedly.", "r²SCAN can choose the wrong magnetic order, or give one to a crystal that really has none."], "caution": "The crystal's structure or ground state is in some doubt; see the notes after the results.", "structure": {"cell": {"a": 4.103, "b": 13.607, "c": 13.874}, "sites": [["Ba", "4c", 0, 0.1134, 0.25], ["Pd", "4c", 0, 0.8431, 0.25], ["Pu", "8f", 0, 0.3676, 0.0657], ["S", "4a", 0, 0, 0], ["S", "4c", 0, 0.4455, 0.25], ["S", "8f", 0, 0.2672, 0.6098]], "relaxed_in": "r²SCAN", "starting_structure": "a calculated one from the Alexandria database"}, "values": {"filled_shells": {"Ba 5p": {"electrons_per_atom": 6.0, "centre_eV": -13.51, "lower_mark_eV": -14.4, "upper_mark_eV": -12.6}, "Pd 4d": {"electrons_per_atom": 9.2, "centre_eV": -2.47, "lower_mark_eV": -4.7, "upper_mark_eV": -0.9}, "Pu 6d": {"electrons_per_atom": 2.1, "centre_eV": null, "lower_mark_eV": null, "upper_mark_eV": -1.3}, "Pu 5f": {"electrons_per_atom": 5.3, "centre_eV": -0.93, "lower_mark_eV": -2.2, "upper_mark_eV": -0.3}, "S 3p": {"electrons_per_atom": 4.7, "centre_eV": -3.7, "lower_mark_eV": -5.1, "upper_mark_eV": -1.7}}, "shares_within_0.3_eV_of_the_valence_band_top_percent": {"Pu 5f": 82, "Pd 4d": 7, "S 3p": 6, "Pu 6d": 2, "Ba 5d": 1, "the rest": 1}, "shares_within_0.3_eV_of_the_conduction_band_bottom_percent": {"Pu 5f": 86, "Pu 6d": 6, "S 3p": 4, "Pd 4d": 2, "Ba 5d": 1, "the rest": 2}, "shares_of_the_highest_filled_state_percent": {"Pu 5f": 64, "S 3p": 16, "Pd 4d": 12, "Pu 6d": 3, "Ba 5d": 2, "the rest": 3}, "shares_of_the_lowest_empty_state_percent": {"Pu 5f": 66, "Pu 6d": 22, "Pd 4d": 4, "S 3p": 4, "Ba 5d": 2, "the rest": 3}, "other_spins_edge_below_the_valence_band_top_eV": 0.29, "other_spins_edge_above_the_conduction_band_bottom_eV": 0.71, "top_and_bottom_have_opposite_spins": false}, "ground_state": {"method": "r²SCAN", "program": "our DFT code", "energy_above_hull_meV_per_atom": null, "magnetic_order": "ferromagnetic"}, "notes_on_the_results": {"notes": ["Part of Pu 6d lies far down, among the s bands, which pull its lower mark down to −13.4 eV, and can pull its centre too, which comes out at −5.08 eV, so neither is given as a value.", "The highest energy at which Ba 5p holds most of the states is −13.25 eV, with no empty range between that and the next filled states.", "The remaining notes are on the crystal's structure and ground state.", "The ground state's moments on plutonium are the spins alone, without the orbital moments that spin–orbit coupling brings. The real moments on plutonium, and their order, may be quite different, or they may vanish.", "An order of the f orbitals shifts atoms by up to 0.07 Å, which is averaged out in the structure that is given.", "The f electrons can settle in several states here, and a plain start needn't reach the lowest. So after a first relaxation and search of the magnetic orders, our DFT code searched for it, on coarse settings and with no symmetry imposed. The r²SCAN structure and order were then found again, starting from that search's orbitals, which may have less symmetry than the structure that is given. A lower state may still exist, as in a larger cell. The crystal isn't compared with competing phases, since their orbitals weren't searched in that way. The ground state wasn't run with spin–orbit coupling, since such a run can't be started from chosen orbitals here."]}, "run_times": {"this_property": ["Our DFT code, r²SCAN single point with density of states, 2 runs (16 atoms, 120 k-points, 448-point k-mesh for the density of states, spin-polarised): 6.6 to 8.3 min each on 16 vCPUs (Intel Xeon).", "Of these, the runs added for the analysis of the shells (methods run: r²SCAN) used 1.8 vCPU-hours.", "A calculation may also rest on runs that weren't added for it."]}}